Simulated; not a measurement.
{"formula": "HgCd3Te4", "space_group": "I-42m", "property": "point defect", "of": {"defect": "interstitial Cd"}, "method": {"name": "HSE06 supercell at one k-point, with the atoms held where r²SCAN+rVV10 left them after a search in PBEsol, and corrected for its size", "program": "VASP 6.6.1, with our DFT code for the band gap and the permittivities, and pydefect 0.10.1 for the correction", "known_error": "This sort of defect wasn't checked systematically, but donors' levels deeper than 0.1 eV were 0.3 eV from measured ones on average, and anion vacancies' 0.5 eV."}, "notes": ["Charges from +2 to 0 were calculated, in a supercell of 48 atoms whose images lie 12.2 Å apart. There, at one mean-value k-point, away from Γ, VASP relaxed eight defect structures with PBEsol, and then, with r²SCAN+rVV10, the best at each charge that the defect held. A relaxation stops, often at its first step in the second functional, once it is predicted to gain under 4 meV more in the first or 8 meV in the second, and that gain is counted. One that runs out of steps may have up to 50 meV left. The size correction (after Kumagai and Oba) uses a static permittivity of 12.9.", "Only its likeliest places were calculated, so a lower one may have been missed. Only the nearest neighbours are listed, so longer bonds may be left out.", "A shallow level's depth isn't the hybrid's own, since the model takes its mass and permittivity from the study in r²SCAN.", "The remaining notes are on the crystal's structure and ground state.", "Without spin–orbit coupling, a narrow gap in r²SCAN+rVV10 of a compound of Sb, Te, Hg or Tl can be too wide as well as too narrow.", "With spin–orbit coupling a gap in r²SCAN+rVV10 is usually too narrow, so it needn't be nearer the real one than the gap without."], "caution": "Some of these results are doubtful; see the notes after them.", "values": {"host_band_gap_eV": 1.15, "stable_charges": [2, 1, 0], "further_charges_may_be_stable": true, "transition_levels": [{"charges": "+2/+1", "above_valence_band_eV": 1.12, "below_conduction_band_eV": 0.03, "kind": "shallow donor"}, {"charges": "+1/0", "above_valence_band_eV": 1.15, "below_conduction_band_eV": 0.0, "kind": "shallow donor"}]}, "structure": {"cell": {"a": 6.518, "c": 13.042}, "sites": [["Hg", "2a", 0, 0, 0], ["Cd", "2b", 0, 0, 0.5], ["Cd", "4d", 0, 0.5, 0.25], ["Te", "8i", 0.2494, 0.2494, 0.3747]], "relaxed_in": "r²SCAN+rVV10", "starting_structure": "a calculated one from the Alexandria database"}, "ground_state": {"method": "r²SCAN+rVV10", "program": "our DFT code", "energy_above_hull_meV_per_atom": 3, "magnetic_order": "none"}, "notes_on_the_results": {"notes": ["VASP then ran HSE06 on three of the defect's structures and on the perfect cell, with the atoms held. Those are the states that were stable in r²SCAN or might become so, and the hybrid hasn't tested any other charge. The valence-band top is the perfect cell's highest level, moved by r²SCAN's step from its k-point to the true top, and the gap of 1.1 eV is HSE06's by our DFT code. These values leave out spin–orbit coupling, which narrows the ground state's gap by 0.25 eV.", "As the Fermi level rises through the gap, the defect's charge goes from +2 to +1, then 0. (+2/+1) is shallow: no deeper state of its electron was found, and a hydrogen-like model with a calculated band mass of 0.086 free-electron masses binds it by roughly 0.028 eV. (+1/0) is shallow: no deeper state of its electron was found, and a hydrogen-like model with a calculated band mass of 0.086 free-electron masses binds it by under 0.01 eV. No negative state was found to be stable in the gap.", "Counting from the valence-band top, the study from r²SCAN+rVV10's energies, in the same gap, has (+2/+1) shallow, about 0.028 eV from the conduction-band bottom by a hydrogen-like model; (+1/0) shallow, under 0.01 eV from the conduction-band bottom by a hydrogen-like model.", "At a charge of +2, it has 4 Te at 2.86 to 2.90 Å, 5 Cd at 3.29 to 3.37 Å and 1 Hg at 3.46 Å.", "No run was made at a negative charge, since the search stops where PBEsol shows no level of the defect's own for more electrons, so such a state isn't ruled out.", "Another form of this crystal is 1 meV per atom lower, so this one may be unstable to a distortion that this supercell can't hold."]}, "run_times": {"this_property": ["Our DFT code, r²SCAN single point, 2 runs (8 atoms): 5 s (32 k-points) and 15 s (147 k-points) on 4 vCPUs (Intel Xeon 6975P-C).", "Our DFT code, r²SCAN single point with band energies, 3 runs (8 atoms, 75 k-points): from 7 s (bands at 4 k-points) to 22 s (bands at 61 k-points) on 4 vCPUs (AMD EPYC), summing to 49 s.", "Our DFT code, HSE06 single point (8 atoms, 75 k-points): 80 s on 16 vCPUs (Intel Xeon).", "Our DFT code, r²SCAN DFPT Γ-point phonons, permittivity and Born charges with their ground state (8 atoms, 147 k-points, further k-points of its own for the field's response): 69 s on 16 vCPUs (AMD EPYC).", "pydefect, finite-size charge corrections, 9 runs: 2 to 3 s each on 4 vCPUs, summing to 20 s.", "Its runs, timed or not, include those on the perfect crystal, and the semilocal search for the defect's structures."]}}